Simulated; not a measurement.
{"formula": "NaAg2BiI6", "space_group": "R3", "property": "electric field gradients and quadrupole couplings", "method": {"name": "r²SCAN+rVV10", "program": "dft", "known_error": "In our tests on 74 crystals, 83 quadrupole couplings of various elements lay typically 10% from the measured ones, and within 25% four times in five, though small ones can be far off."}, "notes": ["The gradients are for atoms at rest. Vzz is the tensor's principal value of largest size. A coupling is the size of eQVzz/h, for the isotope's tabulated quadrupole moment Q (Stone, IAEA, INDC(NDS)-0833, 2021, and for Bi arXiv:2503.19488). A site's number counts its element's sites in the structure's order. The gradients are calculated with harder PAW data than usual, which can change the gradients at elements other than Bi by about a tenth.", "Spin–orbit coupling is left out, which can move the gradients at and beside Bi and I. In our tests it moved some heavy elements' by next to nothing, and Bi's in Bi₂Se₃ by over half.", "The remaining notes are on the crystal's structure and ground state.", "r²SCAN+rVV10 puts Cu's and Ag's filled d levels too high, so such a compound's gap is typically 1 to 2 eV too narrow, and can close.", "With spin–orbit coupling a gap in r²SCAN+rVV10 is usually too narrow, so it needn't be nearer the real one than the gap without."], "caution": "Some of these results are doubtful; see the notes after them.", "structure": {"cell": {"a": 7.636, "c": 21.131}, "sites": [["Na", "3a", 0, 0, 0], ["Ag", "3a", 0, 0, 0.1806], ["Ag", "3a", 0, 0, 0.6872], ["Bi", "3a", 0, 0, 0.5069], ["I", "9b", 0.0121, 0.3369, 0.7629], ["I", "9b", 0.027, 0.6907, 0.263]], "relaxed_in": "r²SCAN+rVV10", "starting_structure": "a calculated one from the Alexandria database"}, "values": {"sites": {"Na": {"Vzz_1e21_V_per_m2": 0.054, "asymmetry": 0.0, "isotope": "23Na", "quadrupole_coupling_size_MHz": 0.136, "highest_NQR_line_MHz": 0.068}, "Ag1": {"Vzz_1e21_V_per_m2": -0.057, "asymmetry": 0.0}, "Ag2": {"Vzz_1e21_V_per_m2": 0.053, "asymmetry": 0.0}, "Bi": {"Vzz_1e21_V_per_m2": 3.28, "asymmetry": 0.0, "Vzz_axis": "along c", "isotope": "209Bi", "quadrupole_coupling_size_MHz": 33.5, "highest_NQR_line_MHz": 5.58}, "I1": {"Vzz_1e21_V_per_m2": 32.9, "asymmetry": 0.85, "isotope": "127I", "quadrupole_coupling_size_MHz": 548, "highest_NQR_line_MHz": 148}, "I2": {"Vzz_1e21_V_per_m2": 27.6, "asymmetry": 1.0, "isotope": "127I", "quadrupole_coupling_size_MHz": 460, "highest_NQR_line_MHz": 122}}}, "ground_state": {"method": "r²SCAN+rVV10", "program": "dft", "energy_above_hull_meV_per_atom": 34, "magnetic_order": "none"}, "notes_on_the_results": {"notes": ["By Löwdin's projections, Bi's p orbital along the axis of Vzz holds 0.76 electrons, and the two across it 0.76 each on average. These counts move charge from anions to cations, so they compare only between sites with like neighbours, and to about 0.03 electron. In our tests an imbalance of under 0.2 electron followed the gradient poorly.", "Where the asymmetry is near 1, Vzz's sign and axis say little."]}, "run_times": {"this_property": ["r²SCAN+rVV10 single point with electric field gradients (10 atoms, 5×5×5 k-mesh, 800 eV cutoff): 3.5 min on 4 vCPUs (Intel Xeon).", "r²SCAN+rVV10 single point (10 atoms, 5×5×5 k-mesh): 84 s on 4 vCPUs (Intel Xeon).", "Together these used 20 vCPU-minutes."]}}